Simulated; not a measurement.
{"formula": "Co2Ir3", "space_group": "R-3m", "property": "magnetic moments under pressure", "method": {"name": "r²SCAN, from cells of slightly less and more volume with the shape and atoms relaxed, at 0 K", "program": "dft", "known_error": "In our tests of r²SCAN on three strongly magnetic metals, the net moment's fall with pressure was within 12% of the measured one in two of them, but three times too small in YFe₂, and in 29 crystals whose d ln m/d ln V was 1 or more, another meta-GGA found no magnetic order in half, and typically differed by a factor of two in the rest."}, "notes": ["The values leave out spin–orbit coupling.", "The remaining notes are on the crystal's structure and ground state.", "r²SCAN puts the magnetic metals Cr, Fe and Co too low in energy beside many of their compounds, so one that has been made can seem unstable, most of all where that element is among its competing phases.", "r²SCAN can give a metal moments that are too large, or that the real one lacks, and can choose the wrong order."], "values": {"log_moment_slope_with_log_volume": 1.16, "hydrostatic_bulk_modulus_GPa": 297}, "structure": {"cell": {"a": 2.668, "c": 31.848}, "sites": [["Co", "6c", 0, 0, 0.3991], ["Ir", "3a", 0, 0, 0], ["Ir", "6c", 0, 0, 0.2027]], "relaxed_in": "r²SCAN", "starting_structure": "a calculated one from the Alexandria database"}, "ground_state": {"method": "r²SCAN", "program": "dft", "energy_above_hull_meV_per_atom": 39, "magnetic_order": "antiferromagnetic"}, "notes_on_the_results": {"notes": ["With 2% less and more volume (steps of 0.02 in ln V), and the shape and atoms relaxed, in the same magnetic order, the pressure changes by +6.23 and −5.65 GPa, which is a bulk modulus of 297 GPa. Each 1% of volume changes a by 0.31% and c by 0.37%.", "The integral of the spin density's size, which is 0.99 μB per atom, changes by −2.37% when squeezed and by +2.29% when stretched, so d ln m/d ln V is 1.16."]}, "run_times": {"this_property": ["r²SCAN relaxation in a fixed cell, 5 runs (5 atoms, 1,568 k-points, spin-polarised): from 13 s (1 step) to 27 s (3 steps) on 16 vCPUs (AMD EPYC), summing to 1.8 min."]}}